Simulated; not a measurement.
{"material": "amorphous SiO₂/largely crystalline HfO₂ with an oxide layer of 75% B and 25% Zr", "family": "dipole layers between amorphous silica and largely crystalline hafnia", "design": {"dopant": "B", "codopant": "Zr", "share": 25}, "added_cations_1e14_per_cm2": {"B": 5.44, "Zr": 1.81}, "method": "Learned potentials made this structure. NEP89 quenched the two films, and PET-MAD relaxed them, and then, with every mass set to 25 u, melted the middle of the stack at 5000 K, held it at 3200 K for 4.5 ps, cooled it to 1400 K in 9 ps and then to 100 K, and relaxed it. r²SCAN at 500 eV (PAW, Γ point, dipole correction) then relaxed it for up to 12 steps, towards 0.12 eV/Å. Atoms tagged 0 stayed where the potentials put them, and those tagged 2 moved as one body. The undoped stacks' and crystalline oxides' values were calculated beforehand in the DFT code, with the same PAW files. A threshold shift is the vacuum step of a blank, which is the same stack with a layer of HfO₂, less this stack's.", "check_against_measurements": "This method missed its check: for six elements, differences between mean shifts were 0.32 V off, where 0.25 was allowed and predicting no change gives 0.44. That supports a large change's direction, and not its size. The other quantities are unchecked. No measured shift was compared for B. No measured shift was compared for Zr.", "limits": "There is no silicon channel, gate metal or fixed charge, and the layer was put at the interface by hand. The potentials have no explicit long-range electrostatics. PET-MAD's energies favour large dipoles more than r²SCAN's do, so it probably exaggerates differences between layers. The slab's free faces can set its gap. The melt's height is fixed by an assumed volume for each oxide, which the added thickness mostly repeats.", "note": "This is one small glass. Its step scatters from glass to glass by 0.6 to 1.2 V, depending on the layer, so only the mean of many is a prediction. A state's shares are as the DFT code divides it among the atoms, and another division would give other shares.", "zero_of_the_shifts": "The blank only adds HfO₂ to HfO₂, which should shift nothing, yet its vacuum step lies 0.26 ± 0.05 V from that of the stack with no layer, for an unknown cause. So the zero of these shifts is unsure by about that much, and those from the blank were mostly more negative than the measured ones. This layer's mean shift is negative from the blank and positive from the stack with no layer, so the calculation doesn't show which way it moves a threshold.", "threshold_shift_of_all_cells_V": {"mean": -0.006, "standard_error": 0.083, "cells": 126, "mean_from_the_stack_with_no_layer": 0.252}, "r2SCAN": {"vacuum_step_hafnia_less_silica_eV": -2.626, "slab_gap_eV": 3.453, "highest_filled_state_shares": {"Si": 0.04, "O": 0.96, "Hf": 0.0, "B": 0.0, "Zr": 0.0}, "lowest_empty_state_shares": {"Si": 0.0, "O": 0.39, "Hf": 0.6, "B": 0.01, "Zr": 0.0}, "threshold_shift_V": 1.098, "largest_force_left_eV_per_angstrom": 0.049, "dopants": {"B": {"effective_coordination_number": 3.12, "oxygen_bond_angstrom": 1.386, "share_of_its_oxygens_on_Si": 0.17, "share_of_its_oxygens_on_Hf": 0.67}, "Zr": {"effective_coordination_number": 4.36, "oxygen_bond_angstrom": 2.009, "share_of_its_oxygens_on_Si": 0.44, "share_of_its_oxygens_on_Hf": 0.44}}, "Si_O_Si_bridges": 42, "oxygens_on_one_Si": 12, "O_O_bonds": 0}, "structure_from_the_learned_potentials": {"cell_angstrom": [10.5, 10.5, 29.0], "elements": "Si O O O O O O O O O Si O Si O O Si Si Si O O O O Si O O O O O Si O O Si O O O Si Si O O O O O O O O Si O Si O O Si Si Si O Si Si Si Si O O Si O O Si O O O Si O O Si O O O Hf Hf Hf O O Hf Hf O O O O Hf O O O Hf O O Hf O O O Hf O O Hf Hf Hf O Hf O O O O Hf O Hf O O O Hf Hf O O O O Hf O Hf O Hf O O O O Hf O O O O O O O Hf O O O O Hf Hf O O B O O B O B O B Zr B O O B O O Zr O O O", "tags": "101111111000101100001001001001001111110001001000101111111000110011000111211211111111222211121212121221211221222221112122212122121222112111211222111111111111111111111", "positions_angstrom": [[5.856, 5.159, 12.59], [1.604, 3.578, 8.725], [9.031, 1.576, 9.738], [0.303, 2.922, 10.977], [7.294, 5.732, 13.03], [7.92, 9.658, 9.856], [7.175, 0.236, 12.104], [5.48, 5.227, 10.99], [5.4, 9.161, 10.619], [5.848, 6.997, 9.088], [1.526, 3.075, 7.192], [8.261, 9.441, 5.461], [8.523, 0.46, 12.989], [1.726, 1.472, 7.127], [0.925, 6.809, 9.886], [2.056, 6.476, 11.018], [8.939, 3.014, 6.107], [4.393, 4.19, 7.134], [9.164, 0.213, 7.584], [5.529, 4.785, 6.076], [4.085, 0.788, 10.515], [5.599, 0.946, 6.29], [9.341, 0.075, 5.966], [2.027, 0.17, 14.961], [7.541, 5.536, 7.645], [2.897, 3.779, 6.528], [4.581, 1.455, 12.945], [0.413, 10.182, 5.704], [8.28, 0.438, 8.904], [1.91, 7.153, 12.499], [4.138, 5.215, 8.367], [7.196, 8.347, 6.093], [1.848, 4.913, 11.166], [9.787, 7.121, 11.848], [1.029, 0.694, 9.95], [10.296, 1.429, 10.725], [1.268, 9.645, 9.532], [5.883, 3.618, 13.023], [1.435, 9.415, 7.944], [3.192, 10.084, 6.056], [8.231, 4.339, 5.404], [9.812, 0.639, 12.039], [5.116, 2.912, 7.83], [6.744, 0.899, 8.619], [8.649, 6.832, 9.592], [7.1, 5.345, 6.086], [7.702, 2.66, 7.131], [7.386, 6.855, 8.589], [2.713, 9.177, 10.114], [7.171, 6.848, 5.405], [1.682, 3.529, 10.393], [4.744, 5.972, 9.718], [3.426, 1.436, 11.811], [8.28, 1.682, 13.975], [4.177, 9.857, 9.848], [9.979, 7.429, 10.298], [6.905, 9.466, 11.113], [1.708, 10.411, 6.688], [7.702, 8.119, 7.622], [9.097, 1.572, 5.315], [5.094, 2.584, 13.961], [1.772, 5.452, 14.581], [4.488, 10.1, 8.285], [6.295, 1.896, 7.428], [10.374, 8.987, 10.02], [2.22, 0.658, 12.584], [5.653, 8.899, 6.111], [4.717, 10.113, 6.676], [10.487, 3.394, 6.618], [2.934, 2.795, 11.107], [1.445, 6.948, 14.049], [3.518, 6.755, 10.39], [4.671, 5.96, 23.684], [0.877, 6.003, 20.081], [2.704, 4.266, 15.765], [6.11, 9.463, 22.158], [9.807, 7.135, 16.436], [0.852, 1.95, 14.01], [0.897, 7.507, 17.594], [7.485, 0.839, 19.516], [1.878, 7.69, 19.361], [5.962, 2.126, 15.232], [4.818, 10.208, 16.71], [3.312, 6.257, 19.288], [2.229, 5.962, 23.633], [0.859, 2.462, 22.153], [9.921, 9.462, 23.684], [4.995, 0.713, 21.867], [0.307, 4.152, 18.244], [7.744, 1.664, 15.87], [6.846, 2.724, 20.099], [10.244, 7.712, 21.87], [1.636, 9.397, 16.425], [4.996, 7.711, 21.871], [2.131, 7.987, 15.087], [10.245, 4.213, 21.868], [8.323, 4.744, 17.716], [2.229, 2.463, 23.626], [5.87, 7.622, 17.863], [8.775, 4.211, 23.262], [6.112, 2.462, 22.163], [10.458, 2.176, 17.921], [9.921, 5.962, 23.684], [4.802, 5.751, 17.988], [2.791, 9.13, 18.198], [4.995, 4.211, 21.87], [2.271, 0.71, 21.671], [4.213, 0.919, 18.736], [0.86, 5.963, 22.158], [2.229, 9.466, 23.631], [3.523, 4.21, 23.259], [7.48, 2.465, 23.64], [7.523, 4.208, 21.677], [3.253, 4.262, 17.795], [1.89, 4.408, 19.378], [7.197, 7.559, 19.487], [7.523, 0.718, 21.678], [1.422, 2.366, 19.779], [7.522, 7.712, 21.676], [4.67, 9.461, 23.682], [3.523, 0.71, 23.256], [6.709, 9.481, 19.925], [6.109, 5.961, 22.16], [6.419, 0.991, 17.82], [3.524, 7.71, 23.26], [7.48, 9.466, 23.631], [6.113, 6.026, 19.992], [2.273, 4.214, 21.672], [1.134, 9.453, 20.11], [8.774, 7.712, 23.26], [9.923, 2.461, 23.682], [10.244, 0.712, 21.866], [9.95, 1.522, 15.957], [1.285, 0.627, 17.722], [4.67, 2.46, 23.685], [1.25, 2.892, 16.174], [6.386, 4.718, 17.541], [2.358, 0.433, 19.361], [7.48, 5.963, 23.633], [7.759, 10.151, 15.985], [8.598, 4.404, 19.668], [2.272, 7.712, 21.676], [0.86, 9.462, 22.156], [8.775, 0.712, 23.261], [10.334, 7.09, 14.37], [8.578, 6.932, 18.209], [1.729, 0.887, 13.846], [5.3, 7.735, 14.877], [4.254, 5.887, 15.949], [4.743, 6.491, 14.77], [9.309, 0.906, 19.068], [5.08, 0.568, 17.749], [8.859, 9.58, 13.887], [8.791, 9.332, 15.322], [6.13, 8.796, 16.251], [0.506, 2.107, 15.317], [8.452, 2.781, 17.418], [9.237, 5.305, 16.102], [7.678, 3.802, 20.351], [4.712, 5.867, 13.562], [3.756, 3.217, 14.612], [8.462, 7.297, 13.253], [7.285, 8.195, 11.99], [8.093, 7.956, 15.456], [10.044, 9.236, 16.06]]}, "structure_after_r2SCAN": {"cell_angstrom": [10.5, 10.5, 29.0], "elements": "Si O O O O O O O O O Si O Si O O Si Si Si O O O O Si O O O O O Si O O Si O O O Si Si O O O O O O O O Si O Si O O Si Si Si O Si Si Si Si O O Si O O Si O O O Si O O Si O O O Hf Hf Hf O O Hf Hf O O O O Hf O O O Hf O O Hf O O O Hf O O Hf Hf Hf O Hf O O O O Hf O Hf O O O Hf Hf O O O O Hf O Hf O Hf O O O O Hf O O O O O O O Hf O O O O Hf Hf O O B O O B O B O B Zr B O O B O O Zr O O O", "tags": "101111111000101100001001001001001111110001001000101111111000110011000111211211111111222211121212121221211221222221112122212122121222112111211222111111111111111111111", "positions_angstrom": [[5.864, 5.184, 12.52], [1.604, 3.578, 8.725], [9.014, 1.611, 9.709], [0.306, 2.97, 10.959], [7.294, 5.753, 12.989], [7.925, 9.651, 9.844], [7.157, 0.289, 12.045], [5.484, 5.217, 10.934], [5.373, 9.205, 10.636], [5.848, 6.997, 9.088], [1.526, 3.075, 7.192], [8.261, 9.441, 5.461], [8.515, 0.538, 12.9], [1.726, 1.472, 7.127], [0.935, 6.85, 9.816], [2.06, 6.536, 10.956], [8.939, 3.014, 6.107], [4.393, 4.19, 7.134], [9.164, 0.213, 7.584], [5.529, 4.785, 6.076], [4.078, 0.855, 10.441], [5.599, 0.946, 6.29], [9.341, 0.075, 5.966], [2.012, 0.312, 14.864], [7.541, 5.536, 7.645], [2.897, 3.779, 6.528], [4.562, 1.472, 12.901], [0.413, 10.182, 5.704], [8.28, 0.438, 8.904], [1.912, 7.279, 12.405], [4.138, 5.215, 8.367], [7.196, 8.347, 6.093], [1.824, 4.979, 11.148], [9.791, 7.108, 11.806], [1.016, 0.742, 9.89], [10.296, 1.487, 10.668], [1.262, 9.681, 9.522], [5.885, 3.645, 12.956], [1.435, 9.415, 7.944], [3.192, 10.084, 6.056], [8.231, 4.339, 5.404], [9.818, 0.684, 11.976], [5.116, 2.912, 7.83], [6.744, 0.899, 8.619], [8.656, 6.841, 9.577], [7.1, 5.345, 6.086], [7.702, 2.66, 7.131], [7.386, 6.855, 8.589], [2.698, 9.228, 10.138], [7.171, 6.848, 5.405], [1.683, 3.586, 10.382], [4.741, 5.979, 9.689], [3.429, 1.487, 11.743], [8.252, 1.784, 13.856], [4.163, 9.891, 9.839], [9.988, 7.448, 10.26], [6.891, 9.497, 11.085], [1.708, 10.411, 6.688], [7.702, 8.119, 7.622], [9.097, 1.572, 5.315], [5.06, 2.636, 13.88], [1.782, 5.598, 14.479], [4.488, 10.1, 8.285], [6.295, 1.896, 7.428], [10.38, 9.015, 10.038], [2.205, 0.705, 12.481], [5.653, 8.899, 6.111], [4.717, 10.113, 6.676], [10.487, 3.394, 6.618], [2.948, 2.875, 11.1], [1.454, 7.094, 13.953], [3.529, 6.788, 10.349], [4.627, 6.119, 23.523], [0.848, 6.164, 19.933], [2.697, 4.384, 15.638], [6.066, 9.622, 21.996], [9.798, 7.266, 16.334], [0.833, 2.048, 13.862], [0.904, 7.645, 17.467], [7.454, 0.999, 19.358], [1.868, 7.848, 19.225], [5.915, 2.184, 15.16], [4.811, 10.342, 16.577], [3.293, 6.414, 19.153], [2.185, 6.121, 23.472], [0.816, 2.621, 21.991], [9.878, 9.621, 23.523], [4.951, 0.872, 21.705], [0.311, 4.336, 18.06], [7.725, 1.782, 15.739], [6.788, 2.878, 19.944], [10.2, 7.871, 21.708], [1.621, 9.538, 16.302], [4.952, 7.87, 21.71], [2.154, 8.135, 14.98], [10.201, 4.372, 21.707], [8.254, 4.898, 17.554], [2.185, 2.622, 23.464], [5.852, 7.757, 17.682], [8.732, 4.37, 23.1], [6.069, 2.621, 22.001], [10.437, 2.356, 17.754], [9.878, 6.121, 23.523], [4.773, 5.891, 17.838], [2.787, 9.296, 18.093], [4.951, 4.37, 21.709], [2.227, 0.869, 21.509], [4.173, 1.098, 18.564], [0.817, 6.122, 21.997], [2.186, 9.625, 23.47], [3.479, 4.369, 23.097], [7.436, 2.624, 23.479], [7.479, 4.367, 21.516], [3.242, 4.402, 17.662], [1.864, 4.573, 19.218], [7.149, 7.712, 19.314], [7.479, 0.876, 21.516], [1.377, 2.537, 19.636], [7.478, 7.871, 21.515], [4.626, 9.62, 23.52], [3.479, 0.869, 23.095], [6.682, 9.637, 19.763], [6.066, 6.12, 21.999], [6.392, 1.166, 17.679], [3.48, 7.869, 23.098], [7.436, 9.624, 23.47], [6.086, 6.172, 19.837], [2.229, 4.373, 21.51], [1.087, 9.611, 19.957], [8.731, 7.87, 23.099], [9.88, 2.62, 23.52], [10.2, 0.87, 21.705], [9.938, 1.638, 15.815], [1.257, 0.791, 17.585], [4.627, 2.618, 23.523], [1.21, 3.046, 16.006], [6.326, 4.832, 17.385], [2.323, 0.595, 19.206], [7.436, 6.122, 23.472], [7.752, 10.279, 15.89], [8.572, 4.514, 19.501], [2.229, 7.871, 21.514], [0.816, 9.621, 21.995], [8.732, 0.87, 23.099], [10.354, 7.239, 14.302], [8.56, 7.059, 18.101], [1.707, 0.985, 13.722], [5.276, 7.844, 14.699], [4.236, 6.021, 15.818], [4.734, 6.592, 14.628], [9.275, 1.106, 18.926], [5.058, 0.728, 17.597], [8.864, 9.68, 13.81], [8.775, 9.449, 15.227], [6.094, 8.928, 16.055], [0.482, 2.231, 15.162], [8.45, 2.955, 17.242], [9.154, 5.471, 15.94], [7.633, 3.947, 20.188], [4.708, 5.918, 13.454], [3.724, 3.313, 14.488], [8.464, 7.317, 13.195], [7.272, 8.235, 11.981], [8.076, 8.076, 15.365], [10.029, 9.358, 15.973]]}, "run_times": ["melt and quench of 2 cells with the learned potential PET-MAD, 64 runs (165 atoms): 2,003 to 8,393 s each on 4 vCPUs (AMD EPYC, Intel Xeon).", "r²SCAN relaxation, 128 runs (165 atoms): 113 to 844 s each on 16 vCPUs (AMD EPYC, Intel Xeon).", "HSE06 single point, 4 runs (165 atoms): 447 to 680 s each on 16 vCPUs (AMD EPYC, Intel Xeon)."]}